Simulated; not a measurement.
{"material": "amorphous Hf₅₄Ti₄₆ oxide", "family": "amorphous high-κ oxides", "design": {"base": "Ti", "second": "Hf", "second_percent": 54, "third": null, "third_percent": 0, "fourth": null, "fourth_percent": 0, "nitrogen": 0}, "nominal_atomic_percent": {"Hf": 18.0, "O": 66.67, "Ti": 15.33}, "method": "One cell of this glass, which learned potentials quenched from the melt and DFT then relaxed. One cell's values scatter about the glass's. Springs kept the hot anions from pairing. So fast a quench leaves more disorder than a real glass has, and the composition may really crystallise or unmix. VASP then calculated the cells in r²SCAN+rVV10 at one k-point, without spin. A cell counts as relaxed if no force is over 0.15 eV/Å. A learned potential proposes how the ions follow a strain or a field, and directions in which it slides are pinned. That can leave one cell's modulus a fifth too high. The moduli are Voigt's averages, an upper bound. Neighbours are counted within 1.32 times the cation's usual distance to its three nearest anions, and their means are over the cations. The mean bond length averages each kind of bond's median. The formation energy is from the elements' crystals and molecules, whose runs had their own cutoff and k-meshes, with no correction. The electrons' responses are plain r²SCAN's. The spectrum is of independent electrons on a finer mesh, with the empty bands raised by HSE06's shift. Tauc's line is fitted where α is 30,000 to 200,000 per cm, and no gap is given where it ends well below the cells' lowest transitions. The index is at 633 nm, from ε∞ in a finite field, with that spectrum's dispersion.", "check_against_measurements": {"summary": "Against measurements on dense films and bulk glasses of oxides and oxynitrides, this method's mean error, and its root-mean-square error in a change, were: density 1% low and 5% (45 cases); Young's modulus 18% low and 21% (29 cases); index 1% high and 3% (34 cases); dielectric constant κ 3% low and 37% (76 cases); Tauc gap 13% low and 23% (31 cases, and 1 with no value). Over amorphous materials of all sorts, they were 1% high and 2% for 50 bond lengths, and 1% high and 13% for 53 coordination numbers. No formation energy or thermal conductivity was compared.", "properties": {"density": {"bar": "met", "least_change_taken_as_resolved": "12%"}, "Young's modulus": {"bar": "missed, with an error in a change of 21% (23% among films), against a bar of 11% and 64% for predicting no change", "least_change_taken_as_resolved": "26%"}, "refractive index": {"bar": "missed, with an error in a change of 4.1% among films, against a bar of 3.5% and 19% for predicting no change", "least_change_taken_as_resolved": "7%"}, "dielectric constant κ": {"bar": "missed, with an error in a change of 37% (45% among films), against a bar of 15% and 90% for predicting no change", "least_change_taken_as_resolved": "57%"}, "Tauc gap": {"bar": "missed, with an error in a change of 23%, against a bar of 9% and 39% for predicting no change", "least_change_taken_as_resolved": "26%"}, "mean bond length": {"bar": "missed, with an error in a change of 2.7% among films, against a bar of 2% and 22% for predicting no change", "least_change_taken_as_resolved": "4%"}, "mean coordination number": {"bar": "missed, with an error in a change of 13% (15% among films), against a bar of 10% and 69% for predicting no change", "least_change_taken_as_resolved": "17%"}}}, "atoms_in_the_cell": {"Hf": 18, "O": 66, "Ti": 15}, "density_g_per_cm3": 7.379, "youngs_modulus_gpa": 138.321, "mean_coordination": 6.242, "mean_bond_length_angstrom": 2.045, "formation_energy_ev_per_atom": -3.556, "static_dielectric_constant": 25.116, "refractive_index": 2.275, "tauc_gap_ev": 4.321, "bulk_modulus_gpa": 124.284, "shear_modulus_gpa": 52.613, "electronic_dielectric_constant": 4.948, "hse06_gap_between_levels_at_gamma_ev": 4.362, "failures": [], "structure_from_the_learned_potential": {"cubic_cell_side_angstrom": 10.397, "positions_angstrom": {"Hf": [[2.978, 9.967, 2.848], [2.444, 6.045, 7.004], [8.009, 4.879, 2.691], [4.221, 6.025, 0.114], [9.011, 9.78, 9.844], [1.155, 7.837, 0.067], [10.363, 2.707, 7.872], [9.273, 7.53, 7.67], [2.444, 5.626, 2.837], [1.633, 9.847, 7.356], [5.326, 4.531, 4.757], [2.435, 1.191, 0.146], [5.908, 5.711, 7.772], [0.942, 7.864, 4.607], [9.514, 9.83, 2.668], [6.524, 0.946, 4.26], [9.267, 2.434, 0.581], [4.48, 9.085, 9.248]], "O": [[7.342, 3.054, 0.34], [3.556, 7.0, 1.793], [6.851, 1.123, 8.815], [10.247, 9.115, 0.988], [2.209, 8.018, 6.549], [5.158, 0.04, 0.078], [5.556, 4.742, 9.524], [3.08, 5.14, 8.906], [9.351, 3.294, 2.405], [8.649, 1.815, 6.852], [5.925, 6.621, 1.227], [5.531, 7.248, 9.267], [9.596, 0.983, 4.023], [1.559, 5.771, 0.636], [7.306, 8.835, 0.346], [8.286, 9.379, 7.991], [1.38, 4.244, 7.349], [2.884, 10.396, 8.862], [0.095, 6.655, 6.239], [7.183, 2.884, 4.672], [6.78, 5.135, 5.952], [8.35, 5.792, 1.009], [4.309, 2.404, 9.421], [6.999, 6.627, 3.502], [1.033, 9.544, 3.39], [9.239, 7.606, 9.794], [4.597, 0.316, 4.067], [0.389, 3.113, 4.974], [2.36, 9.65, 0.927], [5.629, 8.306, 4.706], [0.992, 6.917, 2.845], [9.965, 3.896, 9.619], [6.109, 1.511, 2.265], [0.675, 1.119, 6.819], [1.907, 5.671, 4.973], [9.259, 5.263, 4.22], [8.425, 0.584, 1.104], [7.759, 6.274, 8.457], [9.805, 1.268, 9.313], [4.269, 2.934, 4.086], [7.739, 10.168, 5.556], [9.314, 8.231, 3.883], [3.051, 7.693, 9.648], [3.069, 2.191, 6.774], [2.171, 1.275, 3.997], [10.362, 9.244, 6.098], [5.356, 9.357, 7.458], [3.53, 1.514, 1.747], [4.244, 4.489, 6.711], [3.252, 10.154, 6.122], [0.84, 6.46, 8.661], [3.909, 4.337, 1.391], [7.891, 7.495, 6.18], [6.116, 4.174, 2.831], [6.702, 3.551, 7.798], [4.391, 6.931, 6.819], [9.308, 4.265, 6.867], [3.078, 8.335, 4.18], [1.79, 2.754, 9.252], [5.746, 1.272, 6.154], [4.996, 9.082, 2.188], [1.671, 3.796, 2.736], [7.389, 9.743, 3.128], [0.499, 9.035, 8.835], [0.715, 1.58, 1.374], [4.292, 5.935, 3.901]], "Ti": [[7.747, 3.454, 6.324], [6.369, 10.163, 1.407], [4.717, 2.924, 2.244], [3.534, 1.396, 5.203], [9.535, 0.483, 5.769], [4.157, 8.503, 5.761], [7.491, 6.922, 10.282], [0.673, 2.487, 3.267], [1.179, 4.872, 9.509], [5.214, 7.315, 2.792], [7.562, 8.073, 4.582], [6.755, 0.173, 7.281], [0.073, 4.866, 5.425], [6.182, 2.805, 9.408], [3.334, 3.298, 8.101]]}}, "structure_relaxed_by_dft": {"cubic_cell_side_angstrom": 10.392, "positions_angstrom": {"Hf": [[3.038, 10.087, 2.809], [2.399, 6.331, 7.503], [7.93, 4.849, 2.741], [4.344, 5.934, 10.348], [9.026, 9.718, 9.808], [1.471, 8.031, 0.163], [10.237, 2.636, 7.913], [9.21, 7.493, 7.599], [2.319, 5.511, 2.449], [1.713, 10.054, 7.469], [4.19, 4.807, 5.363], [3.16, 1.015, 10.258], [6.206, 5.607, 7.612], [1.129, 7.967, 4.768], [9.628, 9.881, 2.621], [6.604, 0.86, 4.171], [9.185, 2.29, 0.667], [4.966, 8.968, 9.155]], "O": [[7.323, 2.887, 0.351], [3.09, 7.051, 1.379], [6.702, 1.067, 8.813], [10.186, 8.875, 0.996], [2.372, 8.184, 6.659], [5.016, 0.132, 0.09], [5.883, 4.8, 9.647], [2.607, 4.819, 9.701], [9.344, 3.4, 2.362], [8.574, 1.632, 6.873], [5.726, 6.809, 1.17], [5.75, 7.091, 8.998], [9.727, 0.919, 4.155], [0.858, 6.116, 0.946], [6.951, 8.894, 10.343], [8.424, 9.445, 7.849], [1.284, 4.231, 7.765], [3.291, 10.033, 8.742], [0.224, 6.636, 6.346], [7.61, 2.612, 4.332], [6.23, 4.672, 5.728], [8.223, 5.806, 1.023], [4.303, 2.578, 9.4], [6.945, 6.749, 3.393], [1.156, 9.318, 3.235], [8.997, 7.674, 9.634], [4.569, 0.605, 4.133], [0.746, 3.443, 4.708], [2.45, 9.704, 0.871], [5.701, 8.49, 4.607], [1.015, 6.252, 3.76], [9.996, 3.701, 9.761], [6.074, 1.389, 2.234], [0.67, 1.24, 6.675], [2.362, 5.487, 5.702], [8.962, 5.28, 4.401], [8.315, 0.404, 1.041], [8.016, 5.983, 8.417], [9.621, 1.241, 9.306], [3.996, 3.254, 4.018], [7.735, 10.004, 5.457], [9.416, 8.3, 4.054], [3.307, 7.486, 9.249], [3.455, 2.953, 6.47], [2.072, 1.273, 3.916], [0.142, 9.212, 6.232], [5.519, 9.383, 7.278], [3.503, 1.561, 1.754], [4.085, 4.973, 7.717], [3.247, 0.073, 6.166], [0.788, 6.659, 8.835], [3.961, 4.454, 1.409], [7.72, 7.269, 6.221], [6.183, 4.02, 2.652], [6.862, 3.577, 7.804], [4.61, 6.859, 6.39], [9.268, 3.978, 6.605], [3.189, 8.464, 4.244], [1.868, 1.917, 8.849], [6.147, 1.58, 6.092], [4.919, 9.126, 2.222], [1.565, 3.672, 2.114], [7.463, 9.648, 3.01], [0.642, 9.237, 9.002], [0.242, 1.208, 1.755], [4.097, 5.969, 3.631]], "Ti": [[7.56, 3.226, 6.016], [6.374, 10.155, 1.379], [4.716, 3.053, 2.321], [3.368, 1.592, 5.132], [9.529, 0.346, 5.816], [4.308, 8.59, 5.791], [7.442, 6.805, 10.173], [0.645, 2.535, 3.114], [0.801, 5.099, 9.837], [5.183, 7.349, 2.883], [7.639, 8.048, 4.577], [6.945, 0.309, 7.244], [0.038, 4.981, 5.327], [6.216, 2.899, 9.365], [2.975, 3.369, 8.21]]}}, "run_times": ["melt and quench on the learned potential PET-MAD-S 1.6, 4 runs (99 atoms): 3,570 to 4,562 s each on 4 vCPUs (Intel Xeon).", "r²SCAN+rVV10 relaxation in VASP, 6 runs (99 to 102 atoms): 502 to 2,725 s each on 16 vCPUs (AMD EPYC, Intel Xeon).", "r²SCAN response to a field in VASP, 4 runs (99 to 102 atoms): 987 to 1,456 s each on 16 vCPUs (AMD EPYC, Intel Xeon).", "r²SCAN+rVV10 force constants in VASP, 4 runs (99 to 102 atoms): 640 to 783 s each on 16 vCPUs (AMD EPYC, Intel Xeon).", "r²SCAN+rVV10 elastic constants in VASP, 6 runs (99 to 102 atoms): 1,094 to 4,251 s each on 16 vCPUs (AMD EPYC, Intel Xeon).", "HSE06 levels in VASP, 4 runs (99 to 102 atoms): 226 to 392 s each on 16 vCPUs (AMD EPYC, Intel Xeon).", "r²SCAN optical spectrum in VASP, 4 runs (99 to 102 atoms): 755 to 1,059 s each on 16 vCPUs (AMD EPYC, Intel Xeon).", "melt and quench on the learned potential PET-MAD-S 1.6 (with VASP's single points, to correct its pressure), 2 runs (102 atoms): 7,963 to 8,216 s each on 4 vCPUs (AMD EPYC)."]}